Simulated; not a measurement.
{"formula": "Sr2CuAu4Sn3", "space_group": "P-4m2", "property": "relaxed structure and formation energy", "method": {"name": "r²SCAN", "program": "our DFT code", "known_error": "On alloys and other crystals with few anions or none in our tests, it missed measured formation enthalpies by 0.05 eV per atom and volumes by 1.5% on average. Its competing phases and elements may have used any of our builds. Put on one zero, their energies agreed within 0.13 meV per atom in nine of ten, but about one magnetic run in fifty ended in another state."}, "notes": ["A learned potential took the relaxation's first steps, and DFT finished it. No distortion of lower symmetry was looked for, except any that an order of spins or orbitals brings, so the crystal may be unstable against one.", "The values with spin–orbit coupling rest on a further run, with no atom moved. All the others leave it out. In our tests on six compounds, our DFT code and VASP differed by 0.01 eV per atom on average in the coupling's effect on the formation energy.", "The hull is built from a list of measured and predicted phases of these elements, in the same method. Most of those were relaxed by a learned potential and then loosely by DFT, which in a few left the potential's cell as it was.", "In our tests the cohesive energies of 22 transition metals missed by 0.4 eV per atom on average, and a compound carries its elements' errors in proportion.", "The states at the Fermi level are averaged over about 0.1 eV.", "A label such as Au1 counts that element's sites, in the structure's order.", "The formation energy is relative to fcc Sr (ferromagnetic in r²SCAN, unlike the real metal; the moments lower that metal by about 8 meV per Sr atom), fcc Cu, fcc Au and grey Sn.", "Our list of phases has no other structure of this formula, so none was compared.", "r²SCAN puts grey tin, the reference for Sn, about 0.1 eV per atom too far below white tin, the metal (against the real difference in Mehl et al., arXiv:2010.07168). So a metal's formation energy can be about 0.1 eV too high for each Sn atom, as our fit to measured intermetallics also finds, with a wide scatter. That changes its energy above the hull only where elemental Sn is a competing phase."], "structure": {"cell": {"a": 4.692, "c": 10.843}, "sites": [["Sr", "2g", 0, 0.5, 0.2476], ["Cu", "1a", 0, 0, 0], ["Au", "1c", 0.5, 0.5, 0.5], ["Au", "1d", 0, 0, 0.5], ["Au", "2g", 0, 0.5, 0.8814], ["Sn", "1b", 0.5, 0.5, 0], ["Sn", "2g", 0, 0.5, 0.6341]], "relaxed_in": "r²SCAN", "before_relaxation": {"source": "a calculated one from the Alexandria database", "space_group": "P-4m2", "cell": {"a": 4.772, "c": 10.86}, "sites": [["Sr", "2g", 0, 0.5, 0.2484], ["Cu", "1a", 0, 0, 0], ["Au", "1c", 0.5, 0.5, 0.5], ["Au", "1d", 0, 0, 0.5], ["Au", "2g", 0, 0.5, 0.8822], ["Sn", "1b", 0.5, 0.5, 0], ["Sn", "2g", 0, 0.5, 0.6327]]}}, "values": {"formation_energy_eV_per_atom": -0.527, "energy_above_hull_meV_per_atom": 30, "cohesive_energy_eV_per_atom": 3.62, "band_gap_eV": 0.0, "states_at_fermi_level_per_eV_per_atom": 0.33, "unenhanced_sommerfeld_coefficient_mJ_per_K2_per_mol_of_atoms": 0.79, "density_g_per_cm3": 9.62, "volume_Å3_per_atom": 23.87, "magnetic_order": "none", "formation_energy_with_spin_orbit_eV_per_atom": -0.538, "band_gap_with_spin_orbit_eV": 0.0, "states_at_fermi_level_with_spin_orbit_per_eV_per_atom": 0.32, "dimensions_of_bonding": 3, "is_polar": false, "nearest_neighbours_Å": {"Au–Sn": 2.68, "Cu–Au": 2.68, "Sr–Sn": 3.56}, "neighbours": {"Sr": "6 Sn (4 at 3.56 and 2 at 3.57 Å), 2 Cu at 3.57 Å and 8 Au at 3.60 Å [1 more Sn at 4.19 Å]", "Cu": "4 Au at 2.68 Å, 4 Sn at 3.32 Å and 4 Sr at 3.57 Å", "Au1 and Au2": "4 Sn at 2.76 Å, 4 Au at 3.32 Å and 4 Sr at 3.60 Å", "Au3": "2 Cu at 2.68 Å, 3 Sn at 2.68 Å and 4 Sr at 3.60 Å", "Sn1": "4 Au at 2.68 Å, 4 Cu at 3.32 Å and 4 Sr at 3.57 Å", "Sn2": "5 Au (1 at 2.68 and 4 at 2.76 Å) and 4 Sr at 3.56 Å [1 more Sr at 4.19 Å]"}, "lowest_mixture_of_other_formulas": [{"formula": "SrAu2Sn2", "space_group": "P4/nmm", "share_of_atoms": 0.75, "formation_energy_eV_per_atom": -0.585, "structure_is_from": "the Materials Project"}, {"formula": "SrAu2", "space_group": "Imma", "share_of_atoms": 0.15, "formation_energy_eV_per_atom": -0.793, "structure_is_from": "the Materials Project"}, {"formula": "Cu", "share_of_atoms": 0.1}], "energy_above_that_mixture_meV_per_atom": 30}, "notes_on_the_results": {"notes": ["No lower state came from starting with parallel spins."]}, "run_times": {"relaxation_and_ground_state": ["The learned potential PET-MAD, first guess at the structure, which DFT may not use (10 atoms): 12 s on 4 vCPUs (AMD EPYC).", "Our DFT code, r²SCAN single point, 5 runs (10 atoms): from 10 s (128 k-points, light settings) to 31 s (384 k-points) on 4 vCPUs (AMD EPYC), summing to 1.7 min.", "Our DFT code, r²SCAN relaxation, 2 runs (10 atoms): 14 s (192 k-points, 6 steps) and 15 s (384 k-points, 4 steps) on 16 vCPUs (AMD EPYC).", "Our DFT code, r²SCAN single point with band energies (10 atoms, 196 k-points, bands at 111 k-points): 18 s on 16 vCPUs (AMD EPYC).", "Our DFT code, r²SCAN single point with density of states (10 atoms, 72 k-points, 576-point k-mesh for the density of states): 29 s on 4 vCPUs (AMD EPYC).", "Our DFT code, r²SCAN+SOC single point with density of states (10 atoms, 72 k-points, 576-point k-mesh for the density of states): 32 s on 16 vCPUs (AMD EPYC).", "Together these used 31 vCPU-minutes."]}}